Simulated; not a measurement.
{"formula": "CuGeO3", "space_group": "Pmma", "property": "the electronic and static permittivities, Born charges and optical vibrations at Γ", "method": {"name": "the dielectric response, starting from the crystal as relaxed in revPBE+D3", "program": "our DFT code", "run_in": "revPBE+D3", "as_run": ["Our DFT code calculated the response to a field and the vibrations at Γ by perturbation theory in revPBE+D3, for the relaxed crystal, in its magnetic order."], "by_quantity": ["birefringence: revPBE+D3, of the electrons alone, at long wavelengths; in size", "refractive index: revPBE+D3, of the electrons alone, at long wavelengths"], "in_general": "Perturbation theory gives the electronic permittivity and, except in most magnets, the Born charges. Where it can't take the ground state's functional, another stands in. Harmonic vibrations give the ions' part. Against measurements, r²SCAN's electronic permittivity was typically 5% off (HSE06's 2%), at worst 31% high or 66% low, and the top frequency 3%. Across 120 crystals, r²SCAN's static permittivity was typically 4% off below 20, and 21% above. Our DFT code gives the electrons' response and force constants. A repeat uses VASP. Our own scripts take slopes where runs give only forces or Berry phases, impose symmetry and sum rules, find the modes, and apply Gonze and Lee's formulas.", "caveats": ["In our tests r²SCAN's ε∞ was 7% above measurement in GaAs, but 29% in Cu₂O, whose band edge has d states."]}, "notes": ["Our DFT code calculated the response to a field and the vibrations at Γ by perturbation theory in revPBE+D3, for the relaxed crystal, in its magnetic order."], "caution": "Some of these results are doubtful; see the notes after them.", "structure": {"cell": {"a": 8.319, "b": 2.985, "c": 4.883}, "sites": [["Cu", "2a", 0, 0, 0], ["Ge", "2f", 0.25, 0.5, 0.4314], ["O", "2e", 0.25, 0, 0.6388], ["O", "4j", 0.0762, 0.5, 0.2214]], "relaxed_in": "revPBE+D3", "starting_structure": "a measured one from the Crystallography Open Database"}, "values": {"electronic_permittivity": 5.61, "static_permittivity": 9.1, "refractive_index": 2.369, "birefringence": 0.666, "lowest_optical_vibration_at_Γ_in_cm⁻¹": 64, "highest_vibration_at_Γ_without_the_longitudinal_shift_in_cm⁻¹": 790, "highest_vibration_at_Γ_with_the_longitudinal_shift_in_cm⁻¹": 790}, "notes_on_the_results": {"notes": ["Electronic permittivity ε∞, with the ions held: 4.63 along a, 7.73 along b and 4.47 along c, with a mean of 5.61. Well below the gap and above the vibrations, the mean gives a refractive index of 2.369, and the birefringence is 0.666. Light that passes straight through the layers has indices of 2.151 and 2.781, which differ by 0.630. In revPBE+D3, whose gaps are usually too narrow, the least direct gap is only 1.07 eV, so the index and the figures that follow from it may be too large. In our tests r²SCAN's ε∞ was 7% above measurement in GaAs, but 29% in Cu₂O, whose band edge has d states.", "Born charges in e, as means over directions: Cu +1.78 (principal values +1.13, +1.80 and +2.42), Ge +3.42 (principal values +2.84, +3.57 and +3.85), O1 −1.92 (principal values −2.71, −1.64 and −1.39), O2 −1.64 (principal values −2.27, −1.64 and −1.02).", "Static permittivity, with the ions free and the cell held: 9.40 along a, 10.6 along b and 7.20 along c, with a mean of 9.08. For a field straight across the layers it is 7.20. Of the 3.47 that the ions add to the mean, 0.64 comes from the vibration at 517 cm⁻¹ (kinetic energy 73% O and 25% Cu), 0.63 from that at 188 cm⁻¹ (52% O and 44% Cu) and 0.46 from that at 295 cm⁻¹ (55% O and 43% Cu). The polar vibrations' mean frequency, weighted by what each adds and taken over inverse squares, is 275 cm⁻¹. That leaves out those under 122 cm⁻¹, which together add only 0.03.", "Optical vibrations at Γ, without the longitudinal shift, run from 64 to 790 cm⁻¹, and number 27. The lowest one's kinetic energy is 62% Cu and 29% O, and the highest one's 86% O and 14% Ge. With the field that a long polar wave brings, the polar vibrations reach 783 cm⁻¹ at most, so the highest frequency is still the 790 of one that isn't polar."], "on_the_method": {"caveats": ["In revPBE+D3, whose gaps are usually too narrow, the least direct gap is only 1.07 eV, so the index and the figures that follow from it may be too large."]}}, "run_times": {"this_calculation": ["Our DFT code, revPBE+D3 DFPT Γ-point phonons, permittivity and Born charges with their ground state (20 atoms, 90 k-points, 360-point k-mesh for the field's response in a reduced basis, spin-polarised): 7.2 min on 16 vCPUs (AMD EPYC)."]}}